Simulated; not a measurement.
{"formula": "CaAl2Si6O16", "space_group": "P1", "property": "Bader charges", "method": {"name": "r²SCAN, with Bader's analysis of the density", "program": "our DFT code", "known_error": "In our tests on over 100 crystals, our DFT code's and VASP's mean charges of an element differed by 0.01 e in the median, and by about 0.3 e at most, in perchlorates, where our DFT code's match a calculation with all the electrons."}, "notes": ["A Bader charge is not an oxidation state: in a salt it's usually smaller, and in an alloy it also counts how the atoms share the space.", "Our own script averages the atoms' charges, and gives any maximum of the density on a bond between two like atoms of a non-metal or metalloid to those atoms.", "The remaining notes are on the crystal's structure and ground state.", "The gap in r²SCAN is typically 20 to 30% too narrow, by our tests."], "structure": {"cell": {"a": 4.846, "b": 8.372, "c": 8.674, "alpha": 89.61, "beta": 89.75, "gamma": 89.21}, "sites": [["Ca", "1a", 0.0194, 0.0132, -0.0132], ["Al", "1a", 0.0005, 0.8516, 0.6662], ["Al", "1a", 0.7959, 0.717, 0.1661], ["Si", "1a", 0.0412, 0.2319, 0.6693], ["Si", "1a", 0.2878, 0.2118, 0.3312], ["Si", "1a", 0.3, 0.8496, 0.3336], ["Si", "1a", 0.5184, 0.7317, 0.8471], ["Si", "1a", 0.5586, 0.3628, 0.8394], ["Si", "1a", 0.7839, 0.3459, 0.1596], ["O", "1a", 0.0371, 0.2193, 0.2026], ["O", "1a", 0.0796, 0.8428, 0.1909], ["O", "1a", 0.1589, 0.2596, 0.4969], ["O", "1a", 0.1447, 0.8226, 0.4918], ["O", "1a", 0.2215, 0.8202, 0.8274], ["O", "1a", 0.2882, 0.2595, 0.7954], ["O", "1a", 0.4164, 0.0351, 0.3245], ["O", "1a", 0.4682, 0.5408, 0.884], ["O", "1a", 0.5308, 0.332, 0.2812], ["O", "1a", 0.5522, 0.7304, 0.3078], ["O", "1a", 0.6702, 0.8125, -0.0049], ["O", "1a", 0.6871, 0.2685, 0.9924], ["O", "1a", 0.703, 0.748, 0.6965], ["O", "1a", 0.7903, 0.3575, 0.7044], ["O", "1a", 0.8968, 0.5199, 0.1403], ["O", "1a", 0.9309, 0.0567, 0.7088]], "relaxed_in": "r²SCAN", "starting_structure": "a calculated one from the Materials Project"}, "values": {"mean_charges_e": {"Ca": 1.67, "Al": 2.58, "Si": 3.35, "O": -1.68}, "mean_basin_volumes_Å3": {"Ca": 13.4, "Al": 3.5, "Si": 2.8, "O": 18.6}}, "ground_state": {"method": "r²SCAN", "program": "our DFT code", "energy_above_hull_meV_per_atom": 43, "magnetic_order": "none"}, "notes_on_the_results": {"notes": ["The basins leave out 5% of the cell, where the density is under 0.001 electrons per bohr³."]}, "run_times": {"this_property": ["Our DFT code, r²SCAN single point with Bader charges (25 atoms, 108 k-points): 31 s on 16 vCPUs (AMD EPYC)."]}}